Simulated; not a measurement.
{"formula": "MgFePt6", "space_group": "P4/mmm", "property": "electric field gradients and quadrupole couplings", "method": {"name": "r²SCAN", "program": "dft", "known_error": "These runs use the DFT code's usual PAW data, as the ground state did."}, "notes": ["The gradients are for atoms at rest. Vzz is the tensor's principal value of largest size. A coupling is the size of eQVzz/h, for the isotope's tabulated quadrupole moment Q (Stone, IAEA, INDC(NDS)-0833, 2021). A site's number counts its element's sites in the structure's order.", "Spin–orbit coupling is left out, which can move the gradients at and beside Pt. In our tests it moved some heavy elements' by next to nothing, and Bi's in Bi₂Se₃ by over half.", "The gradients are those of the magnetic state, whose order, uneven filling of the orbitals or slight distortion can give a site a gradient or an asymmetry that the structure's symmetry forbids. Where it makes a site's atoms differ, the largest is given. An NQR line leaves out the hyperfine field of that order, which would split it.", "The remaining notes are on the crystal's structure and ground state.", "r²SCAN can give a metal moments that are too large, or that the real one lacks, and can choose the wrong order."], "caution": "Some of these results are doubtful; see the notes after them.", "values": {"sites": {"Mg": {"Vzz_1e21_V_per_m2": 0.12, "asymmetry": 0.0, "isotope": "25Mg", "quadrupole_coupling_size_MHz": 0.56, "highest_NQR_line_MHz": 0.168}, "Fe": {"Vzz_1e21_V_per_m2": 0.53, "asymmetry": 0.0}, "Pt1": {"Vzz_1e21_V_per_m2": -8.21, "asymmetry": 0.0, "Vzz_axis": "along c"}, "Pt2": {"Vzz_1e21_V_per_m2": -5.68, "asymmetry": 0.0, "Vzz_axis": "along c"}, "Pt3": {"Vzz_1e21_V_per_m2": -7.16, "asymmetry": 0.04, "Vzz_axis": "at right angles to c"}}}, "structure": {"cell": {"a": 3.91, "c": 7.801}, "sites": [["Mg", "1a", 0, 0, 0], ["Fe", "1b", 0, 0, 0.5], ["Pt", "1c", 0.5, 0.5, 0], ["Pt", "1d", 0.5, 0.5, 0.5], ["Pt", "4i", 0, 0.5, 0.2563]], "relaxed_in": "r²SCAN", "starting_structure": "a calculated one from the Open Quantum Materials Database"}, "ground_state": {"method": "r²SCAN", "program": "dft", "energy_above_hull_meV_per_atom": 0, "magnetic_order": "ferromagnetic"}, "notes_on_the_results": {"notes": ["By Löwdin's projections in the DFT code, Pt1's d orbitals hold 9.12 electrons, and dxy + dx²−y² − (dxz + dyz)/2 − dz² is +0.15, with z along the axis of Vzz; Pt2's d orbitals hold 8.99 electrons, and dxy + dx²−y² − (dxz + dyz)/2 − dz² is +0.06, with z along the axis of Vzz; Pt3's d orbitals hold 9.04 electrons, and dxy + dx²−y² − (dxz + dyz)/2 − dz² is +0.10, with z along the axis of Vzz. These counts move charge from anions to cations, so they compare only between sites with like neighbours, and to about 0.03 electron. A positive imbalance makes Vzz more positive, but uneven p orbitals, which aren't counted, often outweigh it.", "The gradient at Pt1, Pt2 and Pt3 is what is left of large parts that cancel.", "At Mg and Fe, a coarser mesh of k-points may change the gradient by up to a quarter, or by 0.04 × 10²¹ V/m² where it is small.", "We haven't compared a gradient at Pt1, Pt2 and Pt3 with measurement, so the known error doesn't cover it."]}, "run_times": {"this_property": ["r²SCAN single point with electric field gradients (8 atoms, 3,150 k-points, spin-polarised): 86 s on 16 vCPUs (Intel Xeon).", "r²SCAN single point with electric field gradients on a coarser k-mesh as a check (8 atoms, 1,536 k-points, spin-polarised): 5.2 min on 4 vCPUs (Intel Xeon).", "r²SCAN single point (8 atoms, 810 k-points, spin-polarised): 79 s on 4 vCPUs (AMD EPYC).", "Together these used 49 vCPU-minutes."]}}